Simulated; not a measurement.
{"formula": "C12H14CoLiN10O2", "space_group": "C2/c", "property": "spin–orbit splittings at the band edges", "method": {"name": "r²SCAN with spin–orbit coupling", "program": "dft", "known_error": "In our tests on 11 semiconductors with no atom heavier than tellurium, r²SCAN's split-off energies were typically 5% under the measured ones (in Carrier and Wei, arXiv:cond-mat/0403409), while its gaps are usually too narrow, and its spin splittings have had only one test against measurement (Sakano et al., arXiv:1205.3005)."}, "notes": ["The bands, and so the gap, were made self-consistent with spin–orbit coupling, with no atom moved.", "The crystal has an inversion, which with time reversal keeps every level twofold, so no band's spins are split.", "Coordinates of k are in the reciprocal axes of the conventional cell.", "The remaining notes are on the crystal's structure and ground state.", "The gap in r²SCAN+rVV10 is typically 20 to 30% too narrow, by our tests."], "structure": {"cell": {"a": 15.427, "b": 7.603, "c": 16.709, "beta": 113.52}, "sites": [["Li", "4e", 0, 0.3596, 0.25], ["Co", "4a", 0, 0, 0], ["C", "8f", 0.0094, 0.1479, 0.0924], ["C", "8f", 0.0194, 0.1871, 0.9366], ["C", "8f", 0.1308, 0.033, 0.5493], ["C", "8f", 0.1555, 0.4731, 0.5825], ["C", "8f", 0.189, 0.0348, 0.3482], ["C", "8f", 0.2273, 0.0534, 0.2881], ["O", "8f", 0.106, 0.4777, 0.7948], ["N", "8f", 0.0136, 0.2326, 0.1517], ["N", "8f", 0.0342, 0.3004, 0.8972], ["N", "8f", 0.1763, 0.4521, 0.6671], ["N", "8f", 0.2126, 0.048, 0.5777], ["N", "8f", 0.2365, 0.4824, 0.5722], ["H", "8f", 0.0813, 0.4004, 0.8283], ["H", "8f", 0.0861, 0.4817, 0.5311], ["H", "8f", 0.1167, 0.0334, 0.3416], ["H", "8f", 0.1294, 0.4443, 0.6968], ["H", "8f", 0.1671, 0.4829, 0.3382], ["H", "8f", 0.1948, 0.0694, 0.2185], ["H", "8f", 0.2431, 0.4884, 0.5136]], "relaxed_in": "r²SCAN+rVV10", "starting_structure": "a measured one from the Crystallography Open Database"}, "values": {"r²SCAN_gap_without_the_coupling_eV": 4.71, "r²SCAN_gap_with_the_coupling_eV": 4.71, "valence_top_at": "zone-boundary point k = (1, 0, 0)", "conduction_bottom_at": "zone-boundary point k = (1, 0, 0)", "valence_spin_splitting_meV": 0, "valence_spin_splitting_coefficient_α_eV_Å": 0, "conduction_spin_splitting_meV": 0, "conduction_spin_splitting_coefficient_α_eV_Å": 0}, "ground_state": {"method": "r²SCAN+rVV10", "program": "dft", "energy_above_hull_meV_per_atom": 202, "magnetic_order": "none"}, "notes_on_the_results": {"notes": ["Without the coupling, neither edge is a threefold level that lies clear of the other bands, so no split-off energy is given."]}, "run_times": {"this_property": ["r²SCAN single point, 2 runs (80 atoms): 11 s (15 k-points) and 18 s (50 k-points) on 16 vCPUs (AMD EPYC).", "r²SCAN single point with band energies, 2 runs (80 atoms, 15 k-points): 12 s (bands at 5 k-points) and 28 s (bands at 41 k-points) on 16 vCPUs (AMD EPYC).", "r²SCAN+SOC single point with band energies (80 atoms, 15 k-points, with a search for the band edges over many further k-points): 37 s on 16 vCPUs (AMD EPYC).", "Together these used 28 vCPU-minutes."]}}